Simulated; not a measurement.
{"formula": "Nb3Se5Cl7", "space_group": "P2_1/m", "property": "relaxed structure and ground state", "method": {"name": "revPBE+D3", "program": "dft", "in_general": "The crystal is relaxed with density functional theory in a plane-wave PAW code, using revPBE+D3, with spin. That is revPBE, a GGA functional, with the D3(BJ) correction for dispersion forces. DFT starts from a learned potential's guess (PET-MAD or PET-OMat) where that lies near the starting structure, and from the starting structure too where the guess goes far. A few collinear magnetic orders are tried wherever a moment survives, and the relaxation keeps the starting symmetry unless such an order lowers it. All this is at 0 K, for perfectly ordered crystals, without zero-point energy, spin–orbit coupling or a Hubbard U."}, "values": {"volume_Å3_per_atom": 23.51, "density_g_per_cm3": 4.34, "formation_energy_eV_per_atom": -1.011, "band_gap_eV": 0.82, "least_direct_gap_eV": 0.88, "magnetic_order": "none"}, "structure": {"cell": {"a": 7.342, "b": 12.56, "c": 7.97, "beta": 106.31}, "sites": [["Nb", "2e", 0.0938, 0.25, 0.0141], ["Nb", "4f", 0.4785, 0.1108, 0.4395], ["Se", "2e", 0.0696, 0.25, 0.7233], ["Se", "4f", 0.2028, 0.5297, 0.3654], ["Se", "4f", 0.3007, 0.0268, 0.6533], ["Cl", "2e", 0.2014, 0.25, 0.367], ["Cl", "2e", 0.5528, 0.25, 0.6867], ["Cl", "2e", 0.6898, 0.25, 0.3533], ["Cl", "4f", 0.1188, 0.6153, 0.9672], ["Cl", "4f", 0.3607, 0.1168, 0.093]], "relaxed_in": "revPBE+D3", "starting_structure": "a measured one from the Crystallography Open Database", "before_relaxation": {"space_group": "P2_1/m", "cell": {"a": 7.599, "b": 12.675, "c": 8.051, "beta": 106.27}, "sites": [["Nb", "2e", 0.0939, 0.25, 0.0223], ["Nb", "4f", 0.4767, 0.11, 0.4392], ["Se", "2e", 0.0697, 0.25, 0.7369], ["Se", "4f", 0.213, 0.5303, 0.3756], ["Se", "4f", 0.315, 0.0265, 0.657], ["Cl", "2e", 0.2108, 0.25, 0.375], ["Cl", "2e", 0.5545, 0.25, 0.6819], ["Cl", "2e", 0.6762, 0.25, 0.3532], ["Cl", "4f", 0.1094, 0.6164, 0.9596], ["Cl", "4f", 0.354, 0.1182, 0.0983]]}}, "measured": ["Measured at an unlisted temperature: a = 7.599 Å, b = 12.675 Å, c = 8.051 Å and β = 106.27° (Rijnsdorp and Jellinek, Journal of Solid State Chemistry 28, 149, 1979; COD 1525157). The relaxed volume is 5.2% smaller. In the measured cell, the relaxed fractional coordinates put every atom within 0.11 Å of its measured place."], "notes_on_the_results": {"notes": ["Relaxed Nb₃Se₅Cl₇: space group P2_1/m, 30 atoms in the primitive cell, 23.51 Å³ per atom, 4.34 g/cm³", "Neighbours: Nb1 has 1 Se at 2.27 Å and 5 Cl (2 at 2.33, 2 at 2.52 and 1 at 2.70 Å) [NbSeCl₅ octahedron, uneven bonds, angles 76 to 102°]. Nb2 has 4 Cl at 2.56 to 2.65 Å, 4 Se (1 at 2.61, 2 at 2.62 and 1 at 2.64 Å) and 1 Nb at 2.93 Å. Se1 has 1 Nb at 2.27 Å. Se2 and Se3 have 1 Se at 2.31 Å and 2 Nb at 2.61 to 2.64 Å. Cl1 has 3 Nb (2 at 2.62 and 1 at 2.70 Å). Cl2, Cl3 and Cl5 have 2 Nb at 2.52 to 2.65 Å (86 to 106° apart). Cl4 has 1 Nb at 2.33 Å.", "The strongest bonds, judged by their lengths, form chains, and the shortest contact between those is Se–Cl at 3.24 Å.", "Formation energy: −1.011 eV per atom, from bcc Nb (space group Im-3m), trigonal Se (space group P3_121) and Cl₂ molecules.", "Magnetism: no moments. No lower state came from starting with parallel or opposed spins.", "Band gap (revPBE+D3): 0.82 eV, indirect, from the zone-boundary point k = (0.5, 0, 0) to the zone-boundary point k = (0, 0, 0.5). The least direct gap is 0.88 eV, at the zone-boundary point k = (0.5, 0, 0). Here k is in the reciprocal axes of the conventional cell."]}, "run_times": {"this_calculation": ["revPBE+D3 single point, 2 runs (30 atoms): 15 s (20 k-points, light settings) and 31 s (12 k-points, spin-polarised) on 4 vCPUs.", "revPBE+D3 single point, 2 runs (30 atoms): 9 s (64 k-points) and 10 s (20 k-points, spin-polarised, light settings) on 16 vCPUs (AMD EPYC).", "revPBE+D3 relaxation, 3 runs (30 atoms): from 10 s (32 k-points, 2 steps) to 18 s (60 k-points, 2 steps) on 16 vCPUs (AMD EPYC), summing to 44 s.", "revPBE+D3 single point with band energies, 2 runs (30 atoms, 40 k-points): 14 s (bands at 36 k-points) and 24 s (bands at 96 k-points) on 16 vCPUs (AMD EPYC).", "s-dftd3, D3 dispersion energies at several volumes (30 atoms): 1 s on 4 vCPUs (Intel Xeon).", "Together these used 30 vCPU-minutes."]}}